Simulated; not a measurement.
{"material": "Hf0.5Zr0.5O2 with Mg on 3.12% of the cation sites and compensating vacancies on 1.56% of the O sites, as a (111) film at 0% biaxial strain", "series": ["Hf0.5Zr0.5O2 with 1 X on cation sites and 1 anion vacancy, in a cell of 32 formula units, as a (111) film at 0% strain: the element X changes", "Fluorite oxides with 1 Mg on cation sites and 1 anion vacancy, in a cell of 32 formula units, as a (111) film at 0% strain: the host changes", "Hf0.5Zr0.5O2 with n Mg on cation sites and n anion vacancies, in a cell of 32 formula units, as a (111) film at 0% strain: the number n changes", "Hf0.5Zr0.5O2 with 1 Mg on cation sites and 1 anion vacancy, in a cell of 32 formula units, as a (111) film: the strain changes"], "method": "Plane-wave PAW DFT in our DFT code, with static nuclei, in a neutral periodic cell of 32 formula units, Zr16Hf15MgO63. Structures were searched with the learned potential PET-MAD, which also proposed the steps, and relaxed on r²SCAN+rVV10's forces at the k-point (¼, ¼, ¼). Values in r²SCAN, PBEsol and LDA are each relaxed again in that functional, on its own lattice, and HSE06's are single points on the r²SCAN+rVV10 structures. Energies, gaps and charges are taken on four k-points that include Γ, after a search for lower electronic states, which also tries spin in the main method, and in the others if the gap is narrow. A gap is between the last filled and the first empty level there, a defect's included. The smooth cutoff is centred at 570 eV, or 510 eV in HSE06. The film is a bulk cell with no surfaces, whose plane is held at this strain from the same composition's stress-free polar phase (positive is tensile). It can stretch and shear out of that plane. The polar phase's long axis is a, its polar and spacer layers alternate along b, and its polar axis is c. Space groups are those of the pure oxides. The starting state was tested for a plateau by relaxing its atoms further, towards 0.001 eV/Å, and then its cell if they moved, and any fall of over 0.5 meV per formula unit was kept. The reversed states and any minimum on a route weren't tested so. The cations are in one fixed quasi-random arrangement. Coordinations are Hoppe's effective ones, with their weighted bond lengths. The dopants' and vacancies' sites aren't searched again in the reversed state, so it can differ in energy. Uniform reversal is a climbing elastic band on which the rows of anions along c are held in step, as is the ions' net shift along a and b. The atoms are otherwise free. A barrier is its top over the starting state. That top wasn't tested for a second unstable direction, so a lower way may lie beside it. The polarisation is half the charge that a reversal moves along c, by Berry phases. Those phases, and the images' and the reversed state's energies, are at (¼, ¼, ¼). The steepest slope is the field along c at which the band's own path would run downhill throughout. Nothing is relaxed in a field, so it only estimates the intrinsic coercive field. Real films switch by nuclei and moving walls, at lower fields. The free path holds no atoms, and its barrier depends on the cell's size. It was searched with PET-MAD, on which its way between the saddles rests. The other methods have only the saddle that is highest in the main one.", "known_errors": ["The checks against measurements give mean differences, for r²SCAN+rVV10 unless another method is named. Our marks were set beforehand. A value's is in brackets, and changes between compositions or stresses have to be within 50% of their size, with 80% going the right way.", "The polarisation by the tetragonal route, against spontaneous ones inferred from Y-doped HfO2 films: 12% off on 3 values (mark 20%). This met our marks.", "That polarisation, against √3 times the remanent one of (111) HfO2 films with Ce, Y or Zr: 2.1 times as large on 5 values (mark 20%); the changes are 46% off; 2 of 2 go the right way. This missed our marks. A remanent value counts only the part of a film that is polar and switches.", "The steepest slope of a uniform reversal's energy against its polarisation, on the route where it's least, against the coercive fields along c of (111) HfO2 films with Ce, Y or Zr: 7.7 times as large on 5 values (mark 50%). This missed our marks. Films switch by nuclei and moving walls.", "Barriers have no measured values. Other dopants weren't checked, nor the effects of vacancies or strain.", "VASP's r²SCAN+rVV10 differs by 4% on 22 barriers (of 74 meV per formula unit on average).", "In undoped crystals, on 24 barriers (of 106 meV per formula unit on average), the differences from the RPA are 5% for r²SCAN+rVV10, 7% for r²SCAN, 5% for PBEsol, 9% for LDA and 12% for HSE06.", "The free path is searched twice, the second time harder, and the lower sound one is kept. ", "Our DFT code warns that the Berry phases' mesh is coarse, but 2×2×4 k-points changed 15 polarisations by 0.3% at most.", "Another quasi-random arrangement of the dopants changed 48 uniform barriers by 11% on average, and 37 meV per formula unit at most."], "starting_state": {"r²SCAN+rVV10": {"a_b_c_A": [5.242, 5.046, 5.072], "volume_per_cation_site_A3": 33.54, "by_element": {"Mg": {"coordination": 5.5, "bond_A": 2.105, "bader_charge_e": 1.77}, "Hf": {"coordination": 6.7, "bond_A": 2.129, "bader_charge_e": 2.73}, "Zr": {"coordination": 6.7, "bond_A": 2.143, "bader_charge_e": 2.69}, "O": {"coordination": 3.4, "bond_A": 2.135, "bader_charge_e": -1.36}}, "mean_anion_shifts_from_fluorite_A": {"tetragonal_along_a": 0.343, "polar_along_c": 0.272, "antipolar_along_c": 0.27}, "mean_stress_in_the_plane_GPa": 0.4}, "gap_eV": {"r²SCAN+rVV10": 4.1, "HSE06": 5.25}}, "uniform_reversal": {"by the tetragonal structure": {"motion": "The threefold oxygens go back through their fluorite sites, and the same layers end polar.", "barrier_meV_per_formula_unit": {"r²SCAN+rVV10": 49.0, "r²SCAN": 49.1, "PBEsol": 46.4, "LDA": 42.9, "HSE06": 46.9}, "polarisation_uC_per_cm2": {"r²SCAN+rVV10": 49.5, "r²SCAN": 47.8, "PBEsol": 50.1, "LDA": 51.9}, "steepest_slope_as_a_field_there_and_back_MV_per_cm": {"r²SCAN+rVV10": [11.5, 10.8], "r²SCAN": [11.7, 11.0], "PBEsol": [11.1, 10.4], "LDA": [10.8, 10.1]}, "reversed_state's_energy_meV_per_formula_unit": {"r²SCAN+rVV10": 10.6, "r²SCAN": 10.6, "PBEsol": 9.5, "LDA": 9.8}, "r²SCAN+rVV10": {"tetragonal_minimum": "yes", "polarisation_normal_to_the_film_uC_per_cm2": 28.9, "anions'_mean_travel_against_the_cations_A": 0.537, "effective_charge_of_an_anion_over_that_travel_e": -1.96, "images": {"charge_switched_uC_per_cm2": [0.0, 6.4, 12.9, 20.2, 29.5, 36.8, 46.1, 59.0, 71.0, 78.4, 85.8, 92.5, 99.0], "energy_meV_per_formula_unit": [0.0, 6.5, 21.3, 36.7, 43.9, 41.4, 38.0, 43.3, 48.9, 45.1, 32.5, 17.7, 10.6], "largest_force_left_eV_per_A": 0.03}}, "top": {"r²SCAN+rVV10": {"a_b_c_A": [5.206, 5.057, 5.077], "angles_deg": [89.8, 90.4, 90.2], "volume_per_cation_site_A3": 33.41, "by_element": {"Mg": {"coordination": 5.4, "bond_A": 2.096, "bader_charge_e": 1.77}, "Hf": {"coordination": 6.4, "bond_A": 2.12, "bader_charge_e": 2.73}, "Zr": {"coordination": 6.4, "bond_A": 2.139, "bader_charge_e": 2.69}, "O": {"coordination": 3.3, "bond_A": 2.129, "bader_charge_e": -1.36}}, "mean_anion_shifts_from_fluorite_A": {"tetragonal_along_a": 0.286, "polar_along_c": -0.107, "antipolar_along_c": -0.094}, "mean_stress_in_the_plane_GPa": -1.1}, "gap_eV": {"r²SCAN+rVV10": 4.44, "HSE06": 5.58}}}, "with the layers changing roles": {"motion": "The spacer layers turn polar as the polar ones turn into spacers. Halfway is the Pbcn structure, or the tetragonal one where the antipolar shift vanishes.", "barrier_meV_per_formula_unit": {"r²SCAN+rVV10": 57.8, "r²SCAN": 56.4, "PBEsol": 55.3, "LDA": 54.4, "HSE06": 55.1}, "polarisation_uC_per_cm2": {"r²SCAN+rVV10": 50.4, "r²SCAN": 48.2, "PBEsol": 50.7, "LDA": 52.8}, "steepest_slope_as_a_field_there_and_back_MV_per_cm": {"r²SCAN+rVV10": [11.7, 10.5], "r²SCAN": [11.4, 10.2], "PBEsol": [11.5, 10.1], "LDA": [10.9, 10.1]}, "reversed_state's_energy_meV_per_formula_unit": {"r²SCAN+rVV10": 18.0, "r²SCAN": 17.7, "PBEsol": 18.7, "LDA": 20.7}, "antipolar_shift_near_halfway_A": {"r²SCAN+rVV10": 0.02, "r²SCAN": 0.02, "PBEsol": 0.02, "LDA": 0.02}, "r²SCAN+rVV10": {"polarisation_normal_to_the_film_uC_per_cm2": 29.4, "anions'_mean_travel_against_the_cations_A": 0.547, "effective_charge_of_an_anion_over_that_travel_e": -1.96, "images": {"charge_switched_uC_per_cm2": [0.0, 6.6, 13.3, 21.8, 31.3, 39.9, 56.0, 65.1, 72.6, 81.6, 88.4, 94.3, 100.9], "energy_meV_per_formula_unit": [0.0, 7.0, 22.6, 39.9, 46.5, 43.1, 44.7, 54.2, 57.7, 49.6, 35.6, 23.6, 18.0], "largest_force_left_eV_per_A": 0.06}}, "top": {"r²SCAN+rVV10": {"a_b_c_A": [5.228, 5.059, 5.078], "angles_deg": [89.7, 90.1, 89.9], "volume_per_cation_site_A3": 33.57, "by_element": {"Mg": {"coordination": 4.9, "bond_A": 2.085, "bader_charge_e": 1.77}, "Hf": {"coordination": 6.2, "bond_A": 2.116, "bader_charge_e": 2.73}, "Zr": {"coordination": 6.4, "bond_A": 2.138, "bader_charge_e": 2.69}, "O": {"coordination": 3.2, "bond_A": 2.128, "bader_charge_e": -1.36}}, "mean_anion_shifts_from_fluorite_A": {"tetragonal_along_a": 0.296, "polar_along_c": -0.114, "antipolar_along_c": 0.096}, "mean_stress_in_the_plane_GPa": -0.1}, "gap_eV": {"r²SCAN+rVV10": 4.39, "HSE06": 5.52}}}, "across the cation planes": {"motion": "The threefold oxygens go on through a plane of cations, by the Pbcm structure. That moves charge the opposite way to the other two routes.", "barrier_meV_per_formula_unit": {"r²SCAN+rVV10": 146.0, "r²SCAN": 156.7, "PBEsol": 147.8, "LDA": 147.0, "HSE06": 172.2}, "polarisation_uC_per_cm2": {"r²SCAN+rVV10": 66.3, "r²SCAN": 67.6, "PBEsol": 66.0, "LDA": 66.0}, "steepest_slope_as_a_field_there_and_back_MV_per_cm": {"r²SCAN+rVV10": [15.9, 15.6], "r²SCAN": [16.7, 16.3], "PBEsol": [16.5, 16.0], "LDA": [17.1, 16.7]}, "reversed_state's_energy_meV_per_formula_unit": {"r²SCAN+rVV10": 0.7, "r²SCAN": 0.7, "PBEsol": 0.5, "LDA": 0.4}, "r²SCAN+rVV10": {"polarisation_normal_to_the_film_uC_per_cm2": 38.7, "anions'_mean_travel_against_the_cations_A": 0.703, "effective_charge_of_an_anion_over_that_travel_e": -2.01, "images": {"charge_switched_uC_per_cm2": [0.0, 7.6, 17.5, 30.7, 47.1, 65.7, 84.6, 101.2, 114.7, 124.8, 132.6], "energy_meV_per_formula_unit": [0.0, 8.4, 34.0, 77.2, 124.5, 145.6, 125.3, 80.4, 36.3, 9.1, 0.7], "largest_force_left_eV_per_A": 0.06}}, "top": {"r²SCAN+rVV10": {"a_b_c_A": [5.274, 4.999, 5.006], "angles_deg": [91.2, 90.4, 90.0], "volume_per_cation_site_A3": 32.99, "by_element": {"Mg": {"coordination": 5.0, "bond_A": 2.032, "bader_charge_e": 1.76}, "Hf": {"coordination": 6.2, "bond_A": 2.116, "bader_charge_e": 2.72}, "Zr": {"coordination": 6.0, "bond_A": 2.122, "bader_charge_e": 2.67}, "O": {"coordination": 3.1, "bond_A": 2.105, "bader_charge_e": -1.35}}, "mean_anion_shifts_from_fluorite_A": {"tetragonal_along_a": 0.35, "polar_along_c": 0.612, "antipolar_along_c": 0.612}, "mean_stress_in_the_plane_GPa": 1.6}, "gap_eV": {"r²SCAN+rVV10": 3.94, "HSE06": 5.03}}}}, "easiest_uniform_route": {"r²SCAN+rVV10": "by the tetragonal structure", "r²SCAN": "by the tetragonal structure", "PBEsol": "by the tetragonal structure", "LDA": "by the tetragonal structure", "HSE06": "by the tetragonal structure"}, "lowest_free_path_found": {"search": "PET-MAD relaxed 14 paths, towards 3 reversed states. The one that was kept, by its r²SCAN+rVV10 top, began as the route by the tetragonal structure, taken as a moving front. It has 2 high summits in PET-MAD, of which r²SCAN+rVV10 refined 1.", "barrier_meV_per_formula_unit": {"r²SCAN+rVV10": 45.3, "r²SCAN": 46.1, "PBEsol": 43.1, "LDA": 38.3, "HSE06": 44.3}, "note": "Its rows of oxygen are in step at its top, as at a saddle of uniform reversal, though a single atom can lead the motion there. That top is lower than the bands above found.", "r²SCAN+rVV10": {"barrier_eV_per_cell": 1.45, "rows_of_oxygen_at_the_top": {"under a fifth of the way": 0, "on their way": 8, "over four fifths of the way": 0}}, "top": {"r²SCAN+rVV10": {"a_b_c_A": [5.203, 5.062, 5.077], "angles_deg": [89.7, 90.4, 90.2], "volume_per_cation_site_A3": 33.43, "by_element": {"Mg": {"coordination": 5.2, "bond_A": 2.096, "bader_charge_e": 1.77}, "Hf": {"coordination": 6.4, "bond_A": 2.126, "bader_charge_e": 2.73}, "Zr": {"coordination": 6.5, "bond_A": 2.143, "bader_charge_e": 2.69}, "O": {"coordination": 3.3, "bond_A": 2.134, "bader_charge_e": -1.36}}, "mean_anion_shifts_from_fluorite_A": {"tetragonal_along_a": 0.28, "polar_along_c": -0.089, "antipolar_along_c": -0.072}, "mean_stress_in_the_plane_GPa": 0.0}, "gap_eV": {"r²SCAN+rVV10": 4.52, "HSE06": 5.66}}}, "changes": {"from": "Hf0.5Zr0.5O2 with Mg on 3.12% of the cation sites and compensating vacancies on 1.56% of the O sites, stress-free", "the barrier to uniform reversal by the tetragonal structure, in meV per formula unit": {"r²SCAN+rVV10": 0.7, "r²SCAN": 0.3, "PBEsol": 0.5, "LDA": 0.7, "HSE06": 0.5, "methods_agree_on_the_sign": "too close to tell"}, "the barrier to uniform reversal with the layers changing roles, in meV per formula unit": "Not compared, as the two cases' bands pass by different structures halfway.", "the barrier to uniform reversal across the cation planes, in meV per formula unit": {"r²SCAN+rVV10": 2.4, "r²SCAN": 2.0, "PBEsol": 1.7, "LDA": 3.2, "HSE06": 0.7, "methods_agree_on_the_sign": "too close to tell"}, "the barrier on the lowest free path found, in meV per formula unit": {"r²SCAN+rVV10": 0.4, "r²SCAN": 0.3, "PBEsol": 0.4, "LDA": 0.6, "HSE06": 0.5, "methods_agree_on_the_sign": "too close to tell"}, "the polarisation that reverses by the tetragonal structure, in μC/cm²": {"r²SCAN+rVV10": -0.1, "r²SCAN": -0.1, "PBEsol": -0.2, "LDA": -0.2, "methods_agree_on_the_sign": "too close to tell"}, "the polarisation that reverses across the cation planes, in μC/cm²": {"r²SCAN+rVV10": 0.0, "r²SCAN": 0.1, "PBEsol": 0.0, "LDA": 0.0, "methods_agree_on_the_sign": "too close to tell"}}, "r²SCAN+rVV10_structure_at_the_top_by_the_tetragonal_structure": {"cell_A": [[10.412, 0.037, 0.004], [-0.071, 10.113, 0.004], [-0.071, 0.037, 10.153]], "fractional_positions": {"Mg": "0.9995 0.0183 0.0406", "Hf": "0.9899 0.0037 0.5284; 0.0084 0.2371 0.7827; 0.9924 0.4928 0.5167; 0.0121 0.7564 0.2674; 0.2353 0.2458 0.5296; 0.2447 0.7500 0.5251; 0.5019 0.2513 0.2765; 0.5083 0.2549 0.7770; 0.4903 0.5089 0.0331; 0.4879 0.5047 0.5231; 0.5063 0.7491 0.2803; 0.7420 0.0129 0.7626; 0.7497 0.2407 0.0226; 0.7471 0.2481 0.5147; 0.7414 0.7431 0.0322", "Zr": "0.0066 0.2430 0.2719; 0.9886 0.5080 0.0278; 0.0173 0.7310 0.7599; 0.2543 0.0026 0.2703; 0.2575 0.0066 0.7820; 0.2432 0.2475 0.0249; 0.2503 0.5056 0.2757; 0.2625 0.5046 0.7806; 0.2407 0.7539 0.0250; 0.4957 0.0076 0.0277; 0.4869 0.0126 0.5257; 0.5151 0.7493 0.7767; 0.7565 0.9973 0.2635; 0.7512 0.4993 0.2751; 0.7560 0.5008 0.7703; 0.7528 0.7499 0.5238", "O": "0.1475 0.1302 0.1558; 0.0997 0.1143 0.4013; 0.1393 0.1090 0.6494; 0.1090 0.1117 0.9028; 0.0881 0.3697 0.1305; 0.1538 0.3661 0.3848; 0.0785 0.3485 0.6252; 0.1659 0.3524 0.8690; 0.1406 0.6247 0.1455; 0.0983 0.6177 0.3946; 0.1483 0.6138 0.6465; 0.1105 0.6066 0.8951; 0.0989 0.8730 0.1317; 0.1654 0.8581 0.3740; 0.0888 0.8522 0.6146; 0.1506 0.8558 0.8693; 0.3964 0.1372 0.1467; 0.3482 0.1385 0.3969; 0.3897 0.1425 0.6487; 0.3591 0.1380 0.8984; 0.3363 0.3951 0.1276; 0.4059 0.3933 0.3763; 0.3321 0.3941 0.6245; 0.4155 0.3948 0.8813; 0.3921 0.6399 0.1490; 0.3510 0.6366 0.3958; 0.4003 0.6397 0.6459; 0.3592 0.6396 0.8981; 0.3446 0.8934 0.1253; 0.4128 0.8925 0.3790; 0.3371 0.8944 0.6275; 0.4148 0.8925 0.8776; 0.6447 0.1175 0.1426; 0.6003 0.1198 0.3930; 0.6387 0.1354 0.6430; 0.6046 0.1166 0.8916; 0.5882 0.3636 0.1320; 0.6495 0.3666 0.3866; 0.5870 0.3836 0.6425; 0.6671 0.3566 0.8791; 0.6381 0.6183 0.1544; 0.6005 0.6223 0.4051; 0.6528 0.6355 0.6559; 0.6083 0.6168 0.9045; 0.5949 0.8642 0.1334; 0.6635 0.8607 0.3793; 0.5972 0.8836 0.6375; 0.6792 0.8635 0.8824; 0.8902 0.1394 0.1494; 0.8502 0.1199 0.4000; 0.8885 0.1306 0.6468; 0.8560 0.1160 0.8948; 0.8346 0.3927 0.1244; 0.8993 0.3736 0.3812; 0.8325 0.3876 0.6246; 0.9138 0.3866 0.8786; 0.8898 0.6341 0.1535; 0.8480 0.6195 0.4043; 0.9010 0.6195 0.6452; 0.8628 0.6512 0.8963; 0.8486 0.8861 0.1208; 0.9086 0.8761 0.3897; 0.8532 0.8768 0.6607"}}, "run_times": ["tighter r²SCAN+rVV10 relaxations of the phases in our DFT code, 6 runs (95 atoms): 57 to 624 s each on 8 vCPUs (AMD EPYC, Intel Xeon).", "one route's r²SCAN+rVV10 relaxations and elastic bands in our DFT code, with starts and steps from PET-MAD, 3 runs (95 atoms): 1,194 to 2,252 s each on 8 vCPUs (Intel Xeon).", "a search for paths with PET-MAD, and its r²SCAN+rVV10 saddles in our DFT code, 2 runs (95 atoms): 1,494 to 2,249 s each on 16 vCPUs (AMD EPYC, Intel Xeon).", "r²SCAN+rVV10 single points in our DFT code, with a search for lower electronic states and Bader charges (95 atoms): 6,173 s on 8 vCPUs (Intel Xeon).", "the phases, bands and saddle relaxed again in r²SCAN, in our DFT code, with steps from PET-MAD (95 atoms): 5,588 s on 8 vCPUs (Intel Xeon).", "tighter r²SCAN relaxations of the phases in our DFT code (95 atoms): 413 s on 8 vCPUs (Intel Xeon).", "r²SCAN single points in our DFT code, with a search for lower electronic states (95 atoms): 1,392 s on 8 vCPUs (Intel Xeon).", "the phases, bands and saddle relaxed again in PBEsol, in our DFT code, with steps from PET-MAD (95 atoms): 4,068 s on 8 vCPUs (Intel Xeon).", "tighter PBEsol relaxations of the phases in our DFT code (95 atoms): 268 s on 8 vCPUs (Intel Xeon).", "PBEsol single points in our DFT code, with a search for lower electronic states (95 atoms): 279 s on 8 vCPUs (Intel Xeon).", "the phases, bands and saddle relaxed again in LDA, in our DFT code, with steps from PET-MAD (95 atoms): 4,154 s on 8 vCPUs (Intel Xeon).", "tighter LDA relaxations of the phases in our DFT code (95 atoms): 255 s on 8 vCPUs (AMD EPYC).", "LDA single points in our DFT code, with a search for lower electronic states (95 atoms): 209 s on 8 vCPUs (Intel Xeon).", "HSE06 single points in our DFT code, with a search for lower electronic states (95 atoms): 3,698 s on 16 vCPUs (AMD EPYC).", "r²SCAN+rVV10 single points in our DFT code, with a search for lower electronic states and Berry phases (95 atoms): 5,028 s on 8 vCPUs (Intel Xeon).", "r²SCAN single points in our DFT code, with a search for lower electronic states and Berry phases (95 atoms): 3,084 s on 8 vCPUs (Intel Xeon).", "PBEsol single points in our DFT code, with a search for lower electronic states and Berry phases (95 atoms): 1,113 s on 8 vCPUs (Intel Xeon).", "LDA single points in our DFT code, with a search for lower electronic states and Berry phases (95 atoms): 868 s on 8 vCPUs (Intel Xeon)."]}